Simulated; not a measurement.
{"formula": "Ca3Fe3SbSi2O14", "space_group": "P321", "property": "surface energy and band edges", "of": {"face": "(1 0 -1 1)", "terminations": ["half a plane of O, with 2 O at 0.26 Å, CaSb at 0.63 Å, half a plane of O at 1.00 Å and 2 O at 1.30 Å beneath it as cut", "half a plane of O, with half a plane of O at 1.09 Å and Si at 1.30 Å beneath it as cut"]}, "method": {"name": "r²SCAN+U (U = 2.5 eV on Fe) on a slab", "program": "dft"}, "notes": ["The cut isn't flat, but goes round some atoms.", "The slab's two sides differ, so its energy and stress are their means, and any pair of numbers is in the order of the terminations.", "With a U, the d or f electrons at a face may have several states, and no other was sought.", "The slab is bare and stoichiometric. A learned potential (PET-OMat) chose its cut and starting positions, from which r²SCAN+U relaxed it, with its middle held.", "The values leave out spin–orbit coupling.", "The remaining notes are on the crystal's structure and ground state.", "In our tests on oxides, the gap in r²SCAN with a U missed measured ones by 0.5 eV on average, and was about as often too wide as too narrow.", "r²SCAN+U can choose the wrong magnetic order, or give one to a crystal that really has none."], "caution": "The crystal's structure or ground state is in some doubt; see the notes after the results.", "structure": {"cell": {"a": 8.125, "c": 5.078}, "sites": [["Ca", "3e", 0.4268, 0, 0], ["Fe", "3f", 0.7499, 0, 0.5], ["Sb", "1a", 0, 0, 0], ["Si", "2d", "1/3", "2/3", 0.4467], ["O", "2d", "1/3", "2/3", 0.762], ["O", "6g", 0.0784, 0.2227, 0.7673], ["O", "6g", 0.1548, 0.6766, 0.3099]], "relaxed_in": "r²SCAN+U (U = 2.5 eV on Fe)", "starting_structure": "a calculated one from the Materials Cloud three-dimensional crystals database, as copied in the data set Massive Atomic Diversity", "slab": {"atoms": 115, "thickness_A": 20.6, "surface_cell": {"a": 8.13, "b": 9.58, "gamma": 64.9}}}, "values": {"mean_surface_energy_J_per_m2": null, "ionisation_energy_eV": null, "electron_affinity_eV": null}, "ground_state": {"method": "r²SCAN+U", "program": "dft", "energy_above_hull_meV_per_atom": 42, "magnetic_order": "ferrimagnetic", "kind_of_order_is_decided_in_this_method": false}, "notes_on_the_results": {"notes": ["The slab, or the cell that it's set against, may not have kept the crystal's state of spins and orbitals, since the slab has under a quarter of that cell's gap. More than 3.5 Å below the face, neighbouring atoms move 0.6 Å against each other as the slab relaxes, so it may no longer be a piece of this crystal. So its figures are unreliable, and none is given as a value.", "The cut breaks 11.3 Ca–O (2.37 to 2.91 Å), 5.7 Fe–O (1.88 to 1.90 Å) and 1.4 Sb–O (1.98 Å) bonds per nm², besides 2.8 Fe–O (2.72 Å) contacts, for the two new faces together.", "The remaining notes are on the crystal's structure and ground state.", "The magnetic order is undecided, since most of the net moment is that of Fe spins, alone or in chains or layers, on which the other spins' couplings largely cancel, and no order was obtained that differs only in that these alternate.", "A non-collinear magnetic order, of which none was calculated, is likely to be lower."], "on_the_method": {"known_error": "None applies, since it gives no value."}}, "run_times": {"this_property": ["The learned potential PET-OMat, first guess at the structure, which DFT may not use (23 atoms): 22 s on 4 vCPUs (Intel Xeon).", "The learned potential PET-OMat, screening and relaxations of candidate slabs, 5 runs: from 2.1 min (at most 96 atoms, 1 face) to 7.8 min (at most 200 atoms, 3 faces) on 16 vCPUs, summing to 22 min.", "r²SCAN+U relaxation in a fixed cell, 7 runs (spin-polarised, cell with vacuum): from 79 s (69 atoms, 8 k-points, 9 steps) to 38 min (138 atoms, 16 k-points, 7 steps) on 16 vCPUs, summing to 2.0 h.", "r²SCAN+U relaxation in a fixed cell (69 atoms, 4 k-points, spin-polarised, cell with vacuum, 7 steps): 9 s on one H100 GPU.", "r²SCAN+U single point, 4 runs (spin-polarised): from 86 s (23 atoms, 108 k-points) to 3.5 min (46 atoms, 12 k-points, cell with vacuum) on 4 vCPUs, summing to 9.0 min.", "r²SCAN+U single point, 20 runs (spin-polarised): from 21 s (23 atoms, 54 k-points) to 50 min (115 atoms, 42 k-points, cell with vacuum) on 16 vCPUs, summing to 3.9 h.", "r²SCAN+U single point, 2 runs (138 atoms, 36 k-points, spin-polarised, cell with vacuum): 39 to 40 min each on 32 vCPUs (Intel Xeon).", "r²SCAN+U single point with band energies, 2 runs (spin-polarised, cell with vacuum): 2.0 min (69 atoms, 12 k-points, bands at 29 k-points) and 36 min (115 atoms, 42 k-points, bands at 17 k-points) on 16 vCPUs.", "r²SCAN+U single point with band energies (23 atoms, 36 k-points, bands at 1 k-point, spin-polarised): 25 s on 4 vCPUs (AMD EPYC).", "r²SCAN+U single point with band energies (138 atoms, 36 k-points, bands at 14 k-points, spin-polarised, cell with vacuum): 25 min on 32 vCPUs (Intel Xeon).", "HSE06 single point with band energies (23 atoms, 36 k-points, bands at 4 k-points, spin-polarised): 2.0 min on 16 vCPUs (AMD EPYC).", "HSE06 single point (46 atoms, 6 k-points, spin-polarised, cell with vacuum): 3.2 min on 16 vCPUs (Intel Xeon).", "Together these used 167 vCPU-hours and 9 s of an H100.", "These runs were for 6 cuts of its faces together."]}}